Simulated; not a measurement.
{"formula": "PdTe2", "space_group": "P-3m1", "property": "electron–phonon coupling and superconductivity", "method": {"name": "Harmonic phonons and their coupling to the electrons by linear response in PBEsol, with spin–orbit coupling, and then the isotropic Eliashberg equations, with an assumed μ* of 0.13, the conventional value (arXiv:cond-mat/9604124), which we take at the phonons' root mean square energy", "program": "dft", "known_error": "In our tests on 11 heavy superconductors it gave 0.4 to 3.4 times the measured transition temperatures, and typically 0.8 times."}, "notes": ["The mesh of phonons stands for a supercell 12 Å wide. The electrons' smearing of 0.4 eV, with which the phonons were calculated, can hide a weak charge-density wave. For the sums over the Fermi surface, the phonons and their coupling were interpolated onto a much denser mesh.", "Our own script gets the gap at 0 K, which is Δ and not 2Δ, from the isotropic transition by Mitrović's fit, the coherence length from that gap, and the penetration depth from λ and the plasma energy, as means over directions for a crystal without defects.", "It's in PBEsol since the DFT code's linear response in r²SCAN doesn't take spin–orbit coupling."], "caution": "Some of these results are doubtful; see the notes after them.", "values": {"electron_phonon_coupling_lambda": 0.52, "lambda_by_the_element_that_moves": {"Pd": 0.11, "Te": 0.41}, "three_lowest_branches_share_of_lambda_percent": 49, "most_strongly_coupled_share_of_the_zone_that_gives_half_of_lambda_percent": 38, "superconducting_temperature_K": 1.0, "superconducting_temperature_at_other_mu_star_K": {"0.10": 1.7, "0.16": 0.55}, "superconducting_temperature_anisotropic_K": 1.2, "superconducting_temperature_by_mcmillans_formula_K": 1.1, "superconducting_temperature_by_allen_and_dynes_formula_K": 1.2, "superconducting_gap_meV": 0.15, "gap_spread_percent": 60, "london_penetration_depth_nm": 46, "coherence_length_nm": 630, "sommerfeld_coefficient_with_phonon_enhancement_mJ_per_K2_per_mol_of_formula_units": 5.6, "states_of_both_spins_at_fermi_level_per_eV_per_atom": 0.52, "plasma_energy_eV": 5.3, "root_mean_square_fermi_speed_1e6_m_per_s": 0.71, "coupling_weighted_logarithmic_mean_phonon_energy_meV": 11, "coupling_weighted_root_mean_square_phonon_energy_meV": 12, "lambda_times_mean_square_phonon_energy_meV2": 82, "phonon_energy_below_which_half_of_lambda_lies_meV": 11, "highest_phonon_energy_meV": 23}, "measured": ["The measured resistivity is 24 ± 5 μΩ cm, in the basal plane, at 300 K, by four-probe measurement, on single crystals (Teknowijoyo et al., arXiv:1804.00723, 2018).", "The measured electron–phonon coupling is 0.59, by McMillan's formula from the critical temperature, on a polycrystal (Hooda and Yadav, arXiv:1704.07194, 2017).", "The measured superconducting critical temperature is 1.72 K, by heat capacity, on a single crystal (Amit and Singh, arXiv:1801.03288, 2018).", "The measured Sommerfeld coefficient is 6.01 mJ/K² per mole of formula units, from 0.4 to 3 K, from the normal state's heat capacity, on a single crystal (Amit and Singh, arXiv:1801.03288, 2018).", "A measured resistivity includes scattering by defects, and in a magnet by spins.", "The coupling isn't measured directly. It is fitted to a tunnelling spectrum, or worked out from the critical temperature with an assumed Coulomb repulsion.", "A measured coefficient includes the enhancement of the electrons' mass by phonons and by spin fluctuations.", "Measured: electron–phonon coupling constant 0.59 (polycrystal, by McMillan's formula, McMillan formula with mu* = 0.13).", "Measured: electron–phonon coupling constant 0.572 (by McMillan's formula, McMillan equation).", "Measured: plasma energy 4.5 eV (roughly, in the basal plane, at a low temperature, from the optical conductivity's spectral weight, on a single crystal).", "Measured: plasma energy 4.5 eV (in the basal plane, 10 K, infrared reflectivity).", "Measured: superconducting temperature 1.69 K (C6).", "Measured: superconducting temperature 1.7 K."], "structure": {"cell": {"a": 4.052, "c": 5.161}, "sites": [["Pd", "1a", 0, 0, 0], ["Te", "2d", "1/3", "2/3", 0.2658]], "relaxed_in": "r²SCAN+rVV10", "starting_structure": "a measured one from the Crystallography Open Database"}, "ground_state": {"method": "r²SCAN+rVV10", "program": "dft", "energy_above_hull_meV_per_atom": 0, "magnetic_order": "none"}, "notes_on_the_results": {"notes": ["The values aren't for the structure given, but for the one to which it relaxes again in PBEsol without dispersion forces or spin–orbit coupling, where its volume is 2.3% smaller.", "The density of states is averaged over much less than 0.1 eV, and a mean over that range differs from it.", "The anisotropic transition temperature is from equations that let the gap vary over the Fermi surface, and follow the density of states away from the Fermi level. At a quarter of that temperature, the middle 90% of the states at the Fermi level have gaps of 0.12 to 0.23 meV, a spread of 60% of their mean.", "With an eighth of the points on the mesh for the Fermi surface, λ comes out 8% lower, and the transition 0.4 K lower. That is usually mostly the coarser mesh's own error, and no error bar. The density of states on the mesh for the Fermi surface is 3% below the converged one, so λ is probably about as much too low. The figure that is given for the states at the Fermi level is the converged one, and not the mesh's. The phonons' own mesh wasn't refined. At q = (0.5, 0, 0) and q = (0.5, 0, 0.5) in the reciprocal axes of the cell that is given, where a distortion would double the primitive cell, the phonons are merely interpolated, so an instability there could be missed."]}, "run_times": {"this_property": ["PBEsol single point (3 atoms, 144 k-points): 4 s on 4 vCPUs (Intel Xeon Platinum 8488C).", "PBEsol relaxation, 2 runs (3 atoms): 5 s (486 k-points, 6 steps) and 15 s (3,757 k-points, 5 steps) on 4 vCPUs.", "PBEsol+SOC DFPT electron–phonon coupling with its ground state, Boltzmann resistivity and Eliashberg equations (3 atoms, 486 k-points, 18-point q-mesh, 9,216-point fine k- and q-mesh): 7.9 min on 60 vCPUs (AMD EPYC).", "Together these used 7.9 vCPU-hours."]}}